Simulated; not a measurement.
{"formula": "KPuO2", "space_group": "R-3m", "property": "orbital make-up of the electronic states", "method": {"name": "r²SCAN+U (U = 1 eV on Pu), with Löwdin's projections of the states", "program": "dft", "known_error": "We haven't tested it with a U on an f shell, and without a U another choice of orbitals often changes a share by 10 to 60% of itself, and typically moves a centre by 0.1 eV, or by 0.3 for an early metal's d and 0.7 for a metal's p."}, "notes": ["The DFT code projects the states on free atoms' orbitals, made orthogonal by Löwdin's method, and our own script averages over energy, so counts and shares are approximate.", "A shell's centre is the mean energy of the middle 80% of its filled states, over all its element's atoms, and its marks are the means around their 10% and 90% points. Its count includes its share of the bonds, so a formally empty shell has one too.", "What a shell has below the lowest energy that is counted, as in the 2s bands of N, O and F, is left out, so its count can be short.", "Energies are from the valence-band top, and states are counted down to −12 eV, or −17 for K 3p. A shell may have gaps between its marks, so its centre is a mean and needn't be a level. Weight in a distant band can pull a mark far out, and the centre too.", "The U lowers the filled states of the shell that it acts on and raises the empty ones, so these figures depend on its size.", "In reality the 5f states of Pu are much changed by spin–orbit coupling and by correlation, which are left out, so their figures are only a rough guide.", "The shares of the highest filled and the lowest empty state are means over any states that are degenerate with them. Those within 0.3 eV can differ, since a flatter band nearby can outweigh that state.", "The rest of the states lies in shells that aren't named, such as most elements' outer s, or in no orbital, as between the atoms. At the lowest empty state it is so large that the named shells are a poor description. Most metals' empty p shells aren't projected on, so their neighbours' counts and shares take in part of that weight.", "The d shell of Pu is wide enough to take in part of the neighbours' states, so its weight in the filled states can be too high.", "The remaining notes are on the crystal's structure and ground state.", "With spin–orbit coupling a gap in r²SCAN+U is usually too narrow, so it needn't be nearer the real one than the gap without.", "r²SCAN+U can choose the wrong magnetic order, or give one to a crystal that really has none."], "caution": "The crystal's structure or ground state is in some doubt; see the notes after the results.", "values": {"filled_shells": {"K 3p": {"electrons_per_atom": 5.9, "centre_eV": -14.9, "lower_mark_eV": -15.1, "upper_mark_eV": -14.8}, "Pu 6d": {"electrons_per_atom": 1.2, "centre_eV": -4.2, "lower_mark_eV": -4.9, "upper_mark_eV": -2.9}, "Pu 5f": {"electrons_per_atom": 5.3, "centre_eV": -0.67, "lower_mark_eV": -2.8, "upper_mark_eV": -0.1}, "O 2p": {"electrons_per_atom": 4.9, "centre_eV": -3.79, "lower_mark_eV": -4.7, "upper_mark_eV": -2.9}}, "shares_within_0.3_eV_of_the_valence_band_top_percent": {"Pu 5f": 93, "O 2p": 5, "Pu 6d": 1, "the rest": 1}, "shares_within_0.3_eV_of_the_conduction_band_bottom_percent": {"Pu 5f": 80, "Pu 6d": 11, "O 2p": 2, "the rest": 6}, "shares_of_the_highest_filled_state_percent": {"Pu 5f": 85, "O 2p": 13, "the rest": 2}, "shares_of_the_lowest_empty_state_percent": {"Pu 6d": 12, "O 2p": 4, "the rest": 84}}, "structure": {"cell": {"a": 3.61, "c": 18.593}, "sites": [["K", "3a", 0, 0, 0], ["Pu", "3b", 0, 0, 0.5], ["O", "6c", 0, 0, 0.2304]], "relaxed_in": "r²SCAN+U (U = 1 eV on Pu)", "starting_structure": "a calculated one from the Alexandria database"}, "ground_state": {"method": "r²SCAN+U", "program": "dft", "energy_above_hull_meV_per_atom": 0, "magnetic_order": "antiferromagnetic"}, "notes_on_the_results": {"notes": ["The highest energy at which K 3p holds most of the states is −14.68 eV, and the next band begins 9.35 eV above that.", "The remaining notes are on the crystal's structure and ground state.", "The ground state's moments on plutonium are the spins alone, without the orbital moments that spin–orbit coupling brings. The real moments on plutonium, and their order, may be quite different, or they may vanish.", "An order of the f orbitals strains the crystal by up to 0.8%, which is averaged out in the structure that is given.", "The electrons with a U may settle in several states, and this is the lowest that a search found in this cell."]}, "run_times": {"this_property": ["r²SCAN+U single point with density of states (8 atoms, 140 k-points, 1,440-point k-mesh for the density of states, spin-polarised): 26 s on 16 vCPUs (AMD EPYC)."]}}